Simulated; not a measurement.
{"material": "BaGeO₃/KNbO₃ on GdScO₃(001)", "family": "junctions of perovskite oxides", "design": {"substrate": "GdScO3", "face": "001", "first": "BaGeO3", "second": "KNbO3"}, "method": "PAW at 520 eV. Each layer is relaxed in r²SCAN as a strained bulk crystal. Its band edges are those of a dielectric-dependent hybrid, which is PBE0 with its share of exact exchange set once to the inverse of the layer's electronic permittivity in r²SCAN. r²SCAN adds the shifts from a finer k-mesh and from spin–orbit coupling. The potentials at the atoms of an r²SCAN superlattice line up the two layers, whose middles are held while the interfaces relax, and the barriers are the mean of its two interfaces'.", "check_against_measurements": {"summary": "The barrier for holes was compared with five measured junctions (Schafranek et al., 2011; Treske et al., 2015; Baniecki et al., 2017; Kim et al., 2019; Hoffmann et al., 2026), which are too few for a verdict. Two of the five are photoemission values that their authors think 0.3 and 0.4 eV too small, and two more junctions were left out since laboratories disagree. Its mean error was 0.58 eV in a value, more than the measured values' mean size of 0.34 eV, and 0.43 eV in a change between two junctions, which beats predicting no change (0.73 eV) only through one of the five. Two barriers calculated as 1.1 eV were measured as 0.16 and 0.30 eV, and one calculated as −0.54 eV as 0.15 eV. HSE06, which hadn't been chosen beforehand, did better on the same five, with 0.37 eV in a value and 0.16 eV in a change. The barrier for electrons did worse than predicting no change, with a mean error of 1.2 eV on six junctions, whose values were derived from valence offsets and gaps, or from tunnelling fits that their authors call underestimates (Kim et al., 2017 and 2019; Cho et al., 2021). Alloys and the gaps are unchecked.", "properties": {"barrier for holes": {"bar": "missed, with too few cases, an error in a change of 0.43 eV, against a bar of 0.35 and 0.73 for predicting no change, and an error in a value of 0.58 eV, against a bar of 0.17", "least_change_taken_as_resolved": "0.75 eV"}}, "failed": {"barrier for electrons": "an error in a change of 0.83 eV, against a bar of 0.13 and 0.27 for predicting no change"}}, "no_result": "A layer has next to no gap in r²SCAN, so it has no permittivity to set the hybrid by.", "run_times": ["r²SCAN relaxation of a strained layer in the DFT code, 4 runs (20 atoms): 15 to 34 s each on 16 vCPUs (AMD EPYC, Intel Xeon).", "r²SCAN bands and permittivity of a strained layer in the DFT code, with no result: 8 s on 16 vCPUs (AMD EPYC).", "r²SCAN bands and permittivity of a strained layer in the DFT code (20 atoms): 80 s on 16 vCPUs (Intel Xeon).", "r²SCAN relaxation of the superlattice (120 atoms): 324 s on 16 vCPUs (Intel Xeon)."]}